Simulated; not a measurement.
{"property": "binding of a point defect to a dislocation", "host": "BAs", "host_structure": "zinc-blende", "dislocation": "90° Shockley partial", "burgers_vector": "1/6⟨112⟩, 1.95 Å long", "line": "⟨110⟩", "glide_plane": "{111}", "core": "B core", "form": "glide set, with the double-period reconstruction", "defect": "Cr in place of B", "series": ["Substitutes for B, and its vacancy, at the 90° Shockley partial (B core; double period) in BAs, by defect", "Cr in place of B at the dislocations of BAs, by dislocation"], "definition": "The defect's energy in the perfect crystal less that at its best place found at the core, each over the same cell without it, so that a positive value means attraction. The defect is defined by the atoms added and removed, and may take any shape. The main value has the Fermi level at the middle of each method's own gap, and on each side the charge that HSE06 makes stable there, among those found. The cores' own bands keep their filling.", "cell": "A periodic cell of 576 atoms, 13.5 Å long along the line, has two straight dislocations of opposite sign, joined by a ribbon of intrinsic stacking fault. Each lies 17 Å from the nearest other, and the cell was strained to cancel its mean stress, except along the line. The two cores are chemically unlike, and can carry opposite charges, which shifts each one's electrostatic potential. One dislocation takes the defect.", "method": "Plane-wave PAW DFT in our DFT code, at 0 K, with no vibrations or spin–orbit coupling. Every run has a cutoff of 330 eV (the middle of its fade, and below the program's default for many elements), with our DFT code's larger frozen core for As, and Gaussian smearing of 0.01 eV. r²SCAN relaxed the structures, at its own lattice. The values in HSE06 and a dielectric-dependent r²SCAN hybrid (10.7% exact exchange, which is 1/ε∞ in r²SCAN) are single points on those. Each supercell's energy follows our DFT code's search for lower electronic states, magnetic ones included. The reference is a perfect supercell of 576 atoms with the same length along the line. Forces are under 0.02 eV/Å, at the k-point (¼, ¼, ¼). Charged cells have Kumagai and Oba's correction, with r²SCAN's static permittivity (a mean of 9.4), and the two cells are aligned by the potential at the atoms farthest from the cores. A charge counts only where our own test finds its carriers bound to the defect, and not spread through the cell or along a core. A carrier that only a hybrid's own relaxation would trap is missed.", "search": "At the core the learned potential PET-OMat made 66 relaxations, from unlike sites and from random leaps. At each charge of the main search another learned potential relaxed 46 starts. DFT relaxed 16 structures: the lowest of those and some sites picked for their strain or bonding, and at other charges its own lowest and some with a bond opened. The perfect crystal was searched likewise, with 7 in DFT.", "known_errors": "This kind of calculation missed its small check against measurements. In Si, r²SCAN binds neutral O 44% and neutral B 90% more strongly than measured, and neutral Au 53% more weakly, though measurements average over sites. A weaker check of sites, mostly against images of nitride alloys, passed with 9 of 10: in eight cases in GaN, AlN and diamond (four from one experiment) r²SCAN puts the solute on the observed side of the core, as its size alone would, and in GaN it picks the dislocation that gathers more Al, but not the one that gathers more Mg. Binding energies in other hosts, and the charge levels, are unchecked. In 15 repeats, a cell with 1.8 times the atoms changed r²SCAN's binding by 0.025 eV (3%) on average, and by up to 0.08 eV (20%) for a charged dopant in GaAs. In 5, a longer line changed it by 0.016 eV (1%) on average. In 29 random cases, two searches from different seeds, one twice as wide and neither with exchanges of atoms, gave main values within 0.05 eV in 25. For a vacancy and an interstitial in SiC they differed by 0.6 and 0.7 eV (19 and 66%). In 6 cases the energy at some charge differed by over 0.1 eV, so the other charges and the levels are less sure. On 67 bindings in 14 semiconductors, r²SCAN in VASP differed by 0.024 eV (2%) on average, and at most by 0.18 eV (43%), for Cu in InP. That leaves out five in which VASP ended in another spin state, and those in which it gave no value. In 58 tests of r²SCAN, PBEsol and RPBE on small cells, these settings gave forces within 0.5% of those at 600 eV with the default cores.", "doubts": ["Some of these results are doubtful; see the notes after them."], "charge": {"at_the_core": 0, "in_the_perfect_crystal": 0}, "binding_energy_eV": {"r²SCAN": 1.86, "HSE06": 1.98, "dielectric-dependent r²SCAN hybrid": 1.94}, "agreement": "All find attraction. They span 0.12 eV, or 6% of their mean size.", "by_charge": {"+1": {"r²SCAN at the core": "3 B + 4 As at 2.03–2.61 Å, 2.0 μB", "r²SCAN in the perfect crystal": "4 As at 2.30 Å, 2.0 μB", "binding_eV": {"r²SCAN": 1.72, "HSE06": 1.93}}, "0": {"r²SCAN at the core": "4 As + 1 B at 2.30–2.68 Å, 3.0 μB", "r²SCAN in the perfect crystal": "4 As at 2.29–2.33 Å, 3.0 μB", "binding_eV": {"r²SCAN": 1.86, "HSE06": 1.98}}, "−1": {"r²SCAN at the core": "changes the other dislocation's bonds, probably by passing carriers to it", "r²SCAN in the perfect crystal": "4 As at 2.30–2.34 Å, 4.0 μB"}}, "charge_levels": {"about": "Transitions between the charges that count, in eV above the perfect crystal's valence edge, so with no shallow, hydrogen-like ones. HSE06 has only the charges that r²SCAN makes stable, or nearly so, in or near its gap, at the core or in the crystal. The core's are given only within the window in which the clean core stays neutral, as judged by the clean array's bands and by opening a bond to trap two carriers.", "r²SCAN": {"crystal's_gap": 1.4, "in_the_perfect_crystal": {"+1/0": 0.3, "0/−1": 1.03}, "window": [0.11, 0.54], "at_the_core": {"+1/0": 0.16}, "binding_eV_with_the_Fermi_level_at_the_window's_ends": [1.72, 1.86]}, "HSE06": {"crystal's_gap": 1.84, "in_the_perfect_crystal": {"+1/0": 0.29, "0/−1": 1.12}, "window": [0.13, 0.98], "at_the_core": {"+1/0": 0.24}, "binding_eV_with_the_Fermi_level_at_the_window's_ends": [1.93, 1.98]}}, "by_place": {"about": "r²SCAN's binding at each unlike place that it relaxed, with the charge 0 there and in the perfect crystal. It leaves out 1 where the defect didn't hold that charge or the other dislocation changed, which may be lower.", "columns": ["x from the core's middle (Å)", "y", "the clean site's volume (% over the crystal's)", "nearest atoms", "binding (eV)"], "rows": [[-0.2, -2.4, 6.9, "4 As + 1 B at 2.30–2.68 Å", 1.86], [0.1, -2.4, 7.9, "4 As + 1 B at 2.30–2.72 Å", 1.86], [-1.0, 0.2, -7.5, "1 B + 3 As at 2.05–2.37 Å", 1.55], [7.7, -8.2, 0.3, "4 As at 2.29–2.33 Å", 0.11, "between the dislocations"], [1.4, 2.6, -7.7, "4 As + 3 B at 2.30–2.86 Å", -0.2]]}, "structures_in_r²SCAN": {"about": "Of the main states. Atoms are given in Å from the guest, with z along the line, and at the core y normal to {111}. The crystal's nearest neighbours are 2.07 Å apart. A Löwdin charge depends on its basis, and suits only a comparison of the two places.", "clean_core": {"period_ang": 6.77, "in_6.77_ang_of_line": {"rings_of_3_4_5_or_7_atoms": {"5": 4, "7": 8}, "atoms_without_their_four_usual_neighbours": {"B bonded to 3 As and 1 B": 4}}, "shortest_and_longest_bonds_ang": {"B–As": [2.0, 2.22], "B–B": [1.79, 1.79]}, "least_and_greatest_bond_angle_deg": [91, 134]}, "at_the_core": {"ang_from_the_core's_middle": 2.4, "side": "away from the extra half-plane (stretched)", "clean_site's_Voronoi_volume_percent_over_the_crystal's": 6.9, "clean_site's_neighbours": {"As": 4}, "electron's_potential_energy_at_the_clean_site_over_the_far_atoms'_eV": 0.1, "nearest_atoms": "4 As + 1 B at 2.30–2.68 Å", "ang_off_its_site": 0.48, "host_atoms_that_moved_over_0.3_bonds": 0, "Lowdin_charge_e": 0.78, "moment_added_to_the_cell_muB": 3.0, "guest's_Hirshfeld_moment_muB": 2.95, "atoms": ["Cr 0.00 0.00 0.00", "As 0.99 2.00 -0.53", "As 1.27 -1.09 1.69", "As -2.08 -1.17 -0.01", "As 1.23 -0.97 -1.83", "B -0.48 2.48 0.89", "B 0.04 -0.40 3.25", "B -2.14 2.48 0.21", "As -0.40 1.67 2.95", "B -2.98 -0.44 -1.72", "B -3.05 -0.46 1.68", "B 0.05 -0.35 -3.53", "B 3.28 -0.37 1.69"]}, "in_the_perfect_crystal": {"nearest_atoms": "4 As at 2.29–2.33 Å", "ang_off_its_site": 0.19, "host_atoms_that_moved_over_0.3_bonds": 0, "Lowdin_charge_e": 0.73, "moment_added_to_the_cell_muB": 3.0, "guest's_Hirshfeld_moment_muB": 2.8, "relaxation_volume_from_the_cell's_pressure_ang3": 15.7, "atoms": ["Cr 0.00 0.00 0.00", "As 1.04 -1.01 1.77", "As -0.12 2.27 -0.22", "As 0.97 -0.87 -1.93", "As -2.16 -0.87 -0.15", "B -0.06 -0.14 3.29", "B -1.07 2.71 1.56", "B 1.90 2.70 -0.15", "B 2.91 -0.14 1.59", "B -3.03 -0.12 1.57", "B 2.89 -0.12 -1.84", "B -1.10 2.77 -1.91", "B -0.07 -0.11 -3.54", "B -3.03 -0.11 -1.85", "B 0.95 -3.01 1.63", "B -2.04 -2.92 -0.13", "B 0.92 -2.92 -1.83"]}}, "notes_on_the_results": {"doubts": ["In r²SCAN the clean cell would itself take up charge at that Fermi level, so the neutral line isn't the true reference there."]}, "run_times": ["r²SCAN relaxation of the host alone in the dipole's cell, with a search for lower electronic states, in our DFT code (576 atoms): 20 s on one H100.", "a search of a defect's sites and shapes, with the learned potential PET-OMat, 2 runs (576 atoms): 242 to 395 s each on 16 vCPUs (AMD EPYC 9755).", "r²SCAN relaxation of the defect in the dipole's cell, with a search for lower electronic states, in our DFT code, 16 runs (576 atoms): 34 to 90 s each on one H100.", "relaxations with a learned potential, and not DFT, 6 runs (576 atoms): 5 to 16 s each on one shared H100.", "r²SCAN relaxation of the host after the guest has left, in the dipole's cell, with a search for lower electronic states, in our DFT code (576 atoms): 21 s on one H100.", "HSE06 single point of the defect in the dipole's cell, with a search for lower electronic states, in our DFT code, 2 runs (576 atoms): 98 s each on one H100.", "HSE06 single point of the host alone in the dipole's cell, with a search for lower electronic states, in our DFT code (576 atoms): 34 s on one H100.", "r²SCAN relaxation of carriers that the clean core traps, in the dipole's cell, with a search for lower electronic states, in our DFT code, 2 runs (576 atoms): 23 to 40 s each on one H100.", "dielectric-dependent r²SCAN hybrid single point of the defect in the dipole's cell, with a search for lower electronic states, in our DFT code (576 atoms): 99 s on one H100.", "dielectric-dependent r²SCAN hybrid single point of the host alone in the dipole's cell, with a search for lower electronic states, in our DFT code (576 atoms): 42 s on one H100.", "r²SCAN relaxation of the host alone in the perfect supercell, with a search for lower electronic states, in our DFT code (576 atoms): 20 s on one H100.", "r²SCAN relaxation of the defect in the perfect supercell, with a search for lower electronic states, in our DFT code, 7 runs (576 atoms): 33 to 65 s each on one H100.", "HSE06 single point of the defect in the perfect supercell, with a search for lower electronic states, in our DFT code, 3 runs (576 atoms): 51 to 106 s each on one H100.", "HSE06 single point of the host alone in the perfect supercell, with a search for lower electronic states, in our DFT code (576 atoms): 38 s on one H100.", "dielectric-dependent r²SCAN hybrid single point of the defect in the perfect supercell, with a search for lower electronic states, in our DFT code (576 atoms): 100 s on one H100.", "dielectric-dependent r²SCAN hybrid single point of the host alone in the perfect supercell, with a search for lower electronic states, in our DFT code (576 atoms): 47 s on one H100."]}